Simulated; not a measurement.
{"formula": "Sc2Hf2O7", "space_group": "C2/m", "property": "band gap under pressure", "method": {"name": "r²SCAN, from cells of slightly less and more volume with the shape and atoms relaxed, at 0 K", "program": "dft", "known_error": "In our tests of r²SCAN on nine mostly stiff crystals without moments, the gap's dE/d ln V was on average 1.0 eV from the measured one and its dE/dP 7 meV per GPa, though a soft crystal's error per GPa can be many times that."}, "notes": ["The slopes leave out spin–orbit coupling, which can change them.", "The remaining notes are on the crystal's structure and ground state.", "The gap in r²SCAN is typically 20 to 30% too narrow, by our tests."], "caution": "Some of these results are doubtful; see the notes after them.", "structure": {"cell": {"a": 6.655, "b": 8.94, "c": 5.448, "beta": 100.46}, "sites": [["Sc", "4g", 0, 0.3106, 0], ["Hf", "4i", 0.2584, 0, 0.3964], ["O", "2c", 0, 0, 0.5], ["O", "4i", 0.443, 0, 0.7411], ["O", "8j", 0.2284, 0.1831, 0.1952]], "relaxed_in": "r²SCAN", "starting_structure": "a calculated one from the Alexandria database"}, "values": {"gap_slope_with_pressure_meV_per_GPa": null, "gap_slope_with_log_volume_eV": null, "least_direct_gap_slope_with_log_volume_eV": null, "hydrostatic_bulk_modulus_GPa": 110}, "ground_state": {"method": "r²SCAN", "program": "dft", "energy_above_hull_meV_per_atom": 169, "band_gap_eV": 5.0, "band_gap_with_spin_orbit_eV": 5.0, "magnetic_order": "none"}, "notes_on_the_results": {"notes": ["With 2% less and more volume (steps of 0.02 in ln V), and the shape and atoms relaxed, the pressure changes by +2.14 and −2.25 GPa, which is a bulk modulus of 110 GPa. Each 1% of volume changes a by −0.01%, b by 0.74% and c by 0.34%, and the angles too.", "The r²SCAN gap changes by −23 meV when squeezed and by −87 meV when stretched. Those make no single slope. The squeezed side alone gives a dE/d ln V of 1.13 eV and the stretched side −4.34, and neither counts as a result.", "The least direct gap changes by −50 meV when squeezed and by −51 meV when stretched. Those make no single slope. The squeezed side alone gives a dE/d ln V of 2.50 eV and the stretched side −2.56, and neither counts as a result.", "Its elastic constants didn't settle whether the structure is mechanically stable, and these results are for it with its symmetry kept."]}, "run_times": {"this_property": ["r²SCAN relaxation in a fixed cell, 9 runs (11 atoms, 288 k-points): from 11 s (1 step) to 23 s (5 steps) on 16 vCPUs (AMD EPYC), summing to 2.8 min.", "r²SCAN single point with band energies, 3 runs (11 atoms, 64 k-points): from 12 s to 14 s (both of those: bands at 67 k-points) on 4 vCPUs (AMD EPYC), summing to 39 s.", "Together these used 48 vCPU-minutes."]}}